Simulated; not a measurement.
{"material": "amorphous Hf₆₆Si₂₁Al₁₃ oxynitride with 10% N", "nominal_atomic_percent": {"Al": 4.57, "Hf": 23.22, "N": 6.48, "O": 58.34, "Si": 7.39}, "how_its_cells_were_made": "The learned potential PET-MAD-S 1.6 cooled 6 melts of about 100 atoms (starting temperature 4100 to 4400 K) at 89 to 97 K/ps, with its pressure corrected to DFT's, to 45% of their starting temperature, and then to 300 K in a few ps. VASP, in r²SCAN+rVV10 without spin, then relaxed each glass's atoms and volume at 0 K. Springs kept the hot anions from pairing. So fast a quench leaves more disorder than a real glass has, and the composition may really crystallise or unmix.", "cell": "Number 3 of 6. One cell's values scatter about the glass's.", "atoms_in_the_cell": {"Al": 4, "Hf": 23, "N": 6, "O": 57, "Si": 7}, "structure": {"method": "A learned potential's quench, last relaxed in r²SCAN+rVV10 by our DFT code.", "cubic_cell_side_angstrom": 10.528, "positions_angstrom": {"Al": [[7.84, 3.06, 2.77], [6.81, 8.3, 9.25], [5.95, 7.23, 1.66], [5.3, 2.25, 1.16]], "Hf": [[2.49, 8.21, 1.92], [0.24, 9.39, 3.83], [9.9, 4.76, 1.64], [6.45, 0.67, 9.29], [0.55, 2.78, 4.54], [8.34, 9.01, 6.56], [5.5, 10.24, 6.23], [7.61, 7.1, 4.25], [9.06, 8.47, 0.85], [9.18, 3.21, 8.86], [6.74, 4.88, 10.49], [9.94, 1.24, 1.63], [3.79, 2.25, 6.81], [0.67, 6.36, 9.53], [0.9, 0.89, 7.12], [3.16, 5.18, 1.04], [5.73, 3.56, 4.52], [1.56, 2.95, 9.64], [2.26, 8.14, 5.92], [7.48, 10.11, 3.55], [7.88, 2.09, 6.17], [3.11, 8.41, 8.86], [7.46, 5.56, 7.33]], "N": [[5.37, 0.56, 0.59], [5.71, 2.15, 5.87], [2.59, 9.17, 3.77], [0.13, 1.88, 8.71], [7.51, 0.16, 5.56], [8.9, 8.77, 4.54]], "O": [[9.77, 6.46, 0.61], [7.82, 4.56, 1.7], [6.16, 5.52, 5.52], [1.58, 7.32, 7.83], [7.42, 8.13, 2.4], [0.31, 4.61, 5.22], [8.87, 6.39, 5.86], [2.67, 1.89, 8.4], [0.48, 0.86, 3.34], [6.32, 2.9, 10.38], [5.12, 5.69, 0.96], [3.66, 0.54, 5.46], [0.52, 8.36, 2.01], [0.38, 4.52, 8.79], [3.44, 1.05, 2.78], [6.58, 8.23, 5.54], [7.79, 1.79, 8.26], [5.84, 4.96, 8.53], [7.68, 9.55, 10.21], [9.74, 3.11, 2.9], [6.72, 9.64, 7.85], [9.9, 1.7, 5.84], [5.73, 6.64, 3.37], [4.73, 8.5, 1.65], [2.97, 9.53, 0.29], [3.25, 4.53, 9.5], [1.91, 2.24, 5.93], [2.79, 6.39, 2.5], [1.49, 9.9, 8.61], [7.74, 3.4, 4.51], [1.2, 4.63, 0.68], [1.44, 1.8, 0.95], [6.98, 7.1, 0.12], [10.17, 8.18, 9.54], [0.72, 7.24, 4.87], [0.93, 9.76, 5.79], [5.34, 10.11, 3.95], [4.14, 4.68, 4.15], [5.09, 8.91, 9.63], [5.97, 2.88, 2.65], [2.35, 6.97, 10.48], [7.74, 7.44, 7.98], [3.79, 7.04, 5.33], [1.95, 3.25, 3.14], [4.99, 0.9, 7.95], [7.98, 1.33, 2.48], [10.12, 10.37, 0.08], [3.88, 4.24, 7.0], [3.66, 3.06, 1.2], [9.22, 9.9, 2.32], [8.5, 3.91, 7.01], [8.26, 5.08, 9.23], [9.63, 10.04, 7.79], [9.5, 3.01, 0.39], [4.12, 6.74, 8.33], [9.41, 5.96, 3.42], [3.69, 9.09, 7.08]], "Si": [[4.77, 6.08, 4.6], [4.59, 9.66, 0.5], [4.19, 5.15, 8.29], [2.54, 2.21, 2.1], [3.7, 10.44, 3.94], [10.19, 6.02, 4.88], [10.49, 9.74, 9.15]]}}, "density": {"method": "The volume that VASP's r²SCAN+rVV10 gave after the learned potential's quench.", "known_error": "It was 4% from the measured density (root mean square) in 45 oxide glasses and dense films.", "g_per_cm3": 7.69}, "thermal_conductivity": {"method": "Calculated by the harmonic theory of Allen and Feldman, in r²SCAN+rVV10 without spin, by our plane-wave PAW DFT code. That relaxed the cell's atoms again at its volume, to 0.003 eV/Å, and found its force constants by perturbation theory, at 500 eV and Γ. They were interpolated to 4×4×4 wavevectors, with the long-ranged forces of the Born charges. A mode's diffusivity sums its couplings to the others by the heat flux, and we gave that sum's delta function a Gaussian's standard deviation of 1.3 meV, which is four spacings of the lower half of the modes. The modes have Bose–Einstein statistics, and the structure is frozen at every temperature. Anharmonicity, the long free paths of sound waves, any electrons' heat and a film's interfaces are left out.", "known_error": "It usually reads low, and it failed its check on films. For about 55 bulk oxide glasses at room temperature, it gave a median 0.8 of the measured value, and 0.65 to 1.1 for eight in ten. About a quarter of those were measured as diffusivities, which we multiplied by our own heat capacities. For 19 oxide and nitride films the median was 0.8 too, but that range was 0.5 to 1.6, and it predicted the changes between one laboratory's films no better than assuming none. In–Zn and In–Ga–Zn oxides read 0.45 to 0.75, and no oxide of Hf or Zr could be checked. Other temperatures are nearly unchecked, and the cold values can be much lower still, as Si₃N₄'s was at 100 K.", "at_300_k_w_per_m_k": 0.745, "along_x_y_and_z_at_300_k_w_per_m_k": [0.739, 0.736, 0.76], "by_temperature_w_per_m_k": {"100 K": 0.354, "150 K": 0.493, "200 K": 0.602, "250 K": 0.684, "300 K": 0.745, "400 K": 0.823, "500 K": 0.869, "600 K": 0.896}}, "dielectric_response": {"method": "Perturbation theory in r²SCAN+rVV10 by our DFT code, on a shifted 2×2×2 mesh, with the ions' part from the harmonic modes at Γ. One soft mode can dominate that part in a cell.", "known_error": "These weren't themselves checked against measurements. In 356 oxide cells both constants were a median 2% above those of a method in VASP, whose static constant erred by about 25% against measured oxides. That one was 1.6 to 1.8 times too high for five of nine films with much La or Zr, and only 0.4 to 0.6 of the four highest measured constants, those of Nb₂O₅, SrTa₂O₆, LaLuO₃ and a bismuth borate.", "electronic_dielectric_constant": 4.1, "static_dielectric_constant": 16.4, "mean_born_charges_e": {"Al": 3.02, "Hf": 4.85, "N": -2.89, "O": -2.3, "Si": 3.56}}, "run_times": ["r²SCAN+rVV10 relaxation, perturbation theory with a field and Allen–Feldman sums in our DFT code (97 atoms): 695 s on 16 vCPUs (AMD EPYC)."]}